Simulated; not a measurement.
{"formula": "WRh2Ir", "space_group": "Amm2", "property": "orbital make-up of the electronic states", "method": {"name": "r²SCAN, with Löwdin's projections of the states", "program": "our DFT code", "known_error": "In our tests on 61 crystals, our DFT code and VASP agreed within 0.05 eV on a centre and 1 point on a share nine times in ten, but another choice of orbitals often changes a share by 10 to 60% of itself, and typically moves a centre by 0.1 eV, or by 0.3 for an early metal's d and 0.7 for a metal's p."}, "notes": ["Our DFT code projects the states on free atoms' orbitals, made orthogonal by Löwdin's method, and our own script averages over energy, so counts and shares are approximate.", "A shell's centre is the mean energy of the middle 80% of its filled states, over all its element's atoms, and its marks are the means around their 10% and 90% points. Its count includes its share of the bonds, so a formally empty shell has one too.", "Energies are from the Fermi level, and states are counted down to −12 eV, or −17 for W 5d. A shell may have gaps between its marks, so its centre is a mean and needn't be a level. Weight in a distant band can pull a mark far out, and the centre too.", "Densities of states are of both spins, and are converged to about 5%, except beside narrow peaks and in dips. Those at the Fermi level are averaged over about 0.1 eV, so beside a steep edge they take in its tail.", "The rest of the states lies in shells that aren't named, such as most elements' outer s, or in no orbital, as between the atoms. Most metals' empty p shells aren't projected on, so their neighbours' counts and shares take in part of that weight.", "These states are calculated without spin–orbit coupling, which would split Ir 5d and W 5d."], "structure": {"cell": {"a": 4.36, "b": 5.487, "c": 9.479}, "sites": [["W", "2a", 0, 0, 0], ["W", "2b", 0.5, 0, 0.332], ["Rh", "2a", 0, 0, 0.5004], ["Rh", "2b", 0.5, 0, 0.8328], ["Rh", "4d", 0, 0.2495, 0.251], ["Ir", "4e", 0.5, 0.2487, 0.5829]], "relaxed_in": "r²SCAN", "starting_structure": "a calculated one from the Open Quantum Materials Database"}, "values": {"filled_shells": {"W 5d": {"electrons_per_atom": 4.8, "centre_eV": -3.74, "lower_mark_eV": -6.5, "upper_mark_eV": -1.2}, "Rh 4d": {"electrons_per_atom": 8.2, "centre_eV": -3.56, "lower_mark_eV": -6.1, "upper_mark_eV": -1.2}, "Ir 5d": {"electrons_per_atom": 7.8, "centre_eV": -3.99, "lower_mark_eV": -6.4, "upper_mark_eV": -1.3}}, "states_at_the_fermi_level_per_eV_per_atom": 0.71, "mean_states_per_eV_per_atom_in_ranges_from_the_fermi_level": {"−1.5 to 0 eV": 0.7, "−0.3 to 0 eV": 0.55, "0 to 0.3 eV": 0.74, "0 to 1.5 eV": 0.89}, "shares_at_the_fermi_level_percent": {"Rh 4d": 56, "Ir 5d": 21, "W 5d": 17, "the rest": 6}, "states_at_the_fermi_level_per_eV_per_atom_of_its_element": {"W 5d": 0.49, "Rh 4d": 0.79, "Ir 5d": 0.61}}, "ground_state": {"method": "r²SCAN", "program": "our DFT code", "energy_above_hull_meV_per_atom": 0, "magnetic_order": "none"}, "notes_on_the_results": {"notes": ["Within 1.5 eV of the Fermi level the density of states, per eV and atom and averaged over about 0.1 eV, is highest (1.44) at the lower end of that range. Within 1.5 eV of the Fermi level it is lowest (0.45) at −0.50 eV."]}, "run_times": {"this_property": ["Our DFT code, r²SCAN single point with density of states (8 atoms, 8×8×8 k-mesh, 2,940-point k-mesh for the density of states): 70 s on 16 vCPUs (Intel Xeon)."]}}